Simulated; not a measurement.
{"formula": "Bi2Se3", "space_group": "Pnma", "property": "point defect", "of": {"defect": "Zr on Bi's site", "site": ["Bi", "4c", 0.0147, 0.25, 0.171]}, "method": {"name": "r²SCAN+rVV10 supercell at one k-point, searched from several starting structures in PBEsol, corrected for its size, and set against HSE06's band edges", "program": "VASP 6.6.1, with our DFT code for the band edges and the permittivity, and pydefect 0.10.1 for the correction", "known_error": "Twenty donors' levels were 0.15 eV from measured ones on average, but the seven deeper than 0.1 eV were 0.4 off and the worst 1.4; formation energies were 0.5 eV off for Schottky and Frenkel pairs, nearly all in halides, and a like calculation of neutral oxygen vacancies was 0.8 eV off."}, "notes": ["Charges from +2 to −1 were calculated, in a supercell of 60 atoms whose images lie 11.5 Å apart. There, at one mean-value k-point, away from Γ, VASP relaxed eleven defect structures with PBEsol, and then, with r²SCAN+rVV10, the best at each charge that the defect held. A relaxation stops, often at its first step in the second functional, once it is predicted to gain under 4 meV more in the first or 8 meV in the second, and that gain is counted. One that runs out of steps may have up to 50 meV left. The size correction (after Kumagai and Oba) uses a static permittivity of 19 to 109 by axis. Of two sites it is on the one that is lowest at a charge of +1, by 0.20 eV in PBEsol. Its other charges were started only there, and on another site its levels may differ.", "The remaining notes are on the crystal's structure and ground state.", "A real form can lie above another if it is made at high pressure or temperature. DFT can also misrank two forms, as r²SCAN puts rutile above anatase, and hcp Co above bcc.", "Without spin–orbit coupling, the gap in r²SCAN+rVV10 of a compound of Pb, Bi or Po can be far wider than the real one, as it is in PbTe and Bi₂Te₃.", "With spin–orbit coupling a gap in r²SCAN+rVV10 is usually too narrow, so it needn't be nearer the real one than the gap without."], "caution": "Some of these results are doubtful; see the notes after them.", "values": {"host_band_gap_eV": 1.53, "stable_charges": [1, 0], "transition_levels": [{"charges": "+1/0", "above_valence_band_eV": 1.53, "below_conduction_band_eV": 0.0, "kind": "shallow donor"}], "formation_energy_with_fermi_level_at_valence_band_top_eV": {"+1": -0.46, "0": 1.07}, "formation_energy_with_fermi_level_in_mid_gap_eV": 0.31, "growth_for_these_energies": {"favours_the_defect": "most", "chemical_potentials_from_elements_at_0_K_eV": {"Zr": -3.35, "Bi": -0.05}, "in_equilibrium_with": ["solid Bi₈Se₉ from the Materials Project", "solid ZrSe₂ from the Materials Project"]}}, "structure": {"cell": {"a": 11.963, "b": 4.121, "c": 11.541}, "sites": [["Bi", "4c", 0.0147, 0.25, 0.171], ["Bi", "4c", 0.3449, 0.25, 0.9614], ["Se", "4c", 0.0534, 0.25, 0.633], ["Se", "4c", 0.2161, 0.25, 0.3027], ["Se", "4c", 0.3745, 0.25, 0.5531]], "relaxed_in": "r²SCAN+rVV10", "starting_structure": "a measured one from the Crystallography Open Database"}, "ground_state": {"method": "r²SCAN+rVV10", "program": "our DFT code", "energy_above_hull_meV_per_atom": 11, "magnetic_order": "none"}, "notes_on_the_results": {"notes": ["Aligned by the mean electrostatic potential, HSE06's valence-band top lies 0.19 eV below r²SCAN+rVV10's, and its conduction-band bottom 0.08 eV above r²SCAN+rVV10's, whose gap is 1.26 eV with the supercell's settings. These values leave out spin–orbit coupling, which narrows the ground state's gap by 0.48 eV. Unless it is said below, a deep level stays put while those edges move, so its depth changes by that edge's shift.", "The level (+1/0) is shallow: no deeper state of its electron was found by a search that began in PBEsol, and a hydrogen-like model with a calculated band mass of 0.41 free-electron masses binds it by under 0.01 eV.", "At a charge of +1, it has 7 Se at 2.71 to 3.06 Å, where Bi had 6 Se at 2.80 to 3.17 Å, and lies 0.3 Å off the site.", "Where Zr has a partly filled d or f shell, its levels are less sure, since r²SCAN misplaces such a shell. At a charge of −1 the extra electrons spread widely from each of the search's usual starting structures that settled in PBEsol, whose conduction band lies too low. So four distorted starting structures were relaxed again at a k-point where that band lies 0.31 eV higher. The lowest structure that kept those electrons localised gave no such state back at the usual k-point, with its atoms held. A DX centre isn't ruled out.", "These further numbers aren't settled. A state at a charge of +2 isn't counted, since a carrier is too loosely held for this method to be trusted on its energy. If it is counted, then by r²SCAN+rVV10's own states, at +2, +1 and −1, (+2/+1) lies 0.02 eV above the valence-band top. A carrier in a wide orbital is counted from its band edge there, and moves with it from r²SCAN to HSE06. The energy of so spread a hole depends on the cell. At its one k-point, the perfect crystal's highest filled level lies 0.11 eV below the valence-band top.", "With the Fermi level at the valence-band top, the formation energy is 2.88 eV at a charge of −1. By these runs that charge is never stable, and in a larger cell the defect may not keep it.", "With the Fermi level less than 0.46 eV above the valence-band top its energy is below zero, so it would form until it had pushed the Fermi level back.", "Places off the site weren't searched at a charge of +1, and so small an ion may lie lower at one. Only the nearest neighbours are listed, so longer bonds may be left out.", "The remaining notes are on the crystal's structure and ground state.", "The crystal lies 11 meV per atom above another structure of this formula, a measured one (COD 9011965) in space group R-3m.", "The ground state's band edges weren't searched for again with spin–orbit coupling, so its gap with that may be too wide."]}, "run_times": {"this_property": ["Our DFT code, r²SCAN single point (20 atoms, 20 k-points): 21 s on 4 vCPUs (AMD EPYC).", "Our DFT code, r²SCAN single point (20 atoms, 84 k-points): 16 s on 16 vCPUs (AMD EPYC).", "Our DFT code, r²SCAN single point with band energies, 4 runs (20 atoms, 20 k-points): from 13 s (bands at 22 k-points) to 20 s (bands at 55 k-points) on 16 vCPUs (AMD EPYC), summing to 68 s.", "Our DFT code, r²SCAN single point with band energies (20 atoms, 32 k-points, bands at 4 k-points): 22 s on 4 vCPUs (AMD EPYC).", "Our DFT code, HSE06 single point with band energies (20 atoms, 32 k-points, bands at 5 k-points): 4.8 min on 32 vCPUs (AMD EPYC).", "Our DFT code, r²SCAN DFPT Γ-point phonons, permittivity and Born charges with their ground state (20 atoms, 40 k-points, further k-points of its own for the field's response): 4.8 min on 16 vCPUs (AMD EPYC).", "pydefect, finite-size charge corrections, 13 runs: 2 s each on 4 vCPUs, summing to 26 s.", "Its runs, timed or not, include those on the perfect crystal, and any on an element, but not those behind its hull of competing phases."]}}